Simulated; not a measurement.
{"formula": "Y2PdSi3", "space_group": "Fmmm", "property": "surface energy and work function", "of": {"face": "(1 0 0)", "terminations": ["2 Y, with PdSi3 at 2.04 Å beneath it as cut", "PdSi3, with 2 Y at 2.04 Å beneath it as cut"]}, "method": {"name": "r²SCAN on a slab", "program": "dft", "known_error": "In our r²SCAN tests, work functions were 0.2 eV too low on average and up to 0.7 (37 faces of 16 crystals), and five elements' mean surface energies within 21% of measurement; compounds' are untested."}, "notes": ["The surface stress is rough: in our test on one face of a metal, it went from 0.8 to 1.9 N/m with the mesh and the thickness.", "The cut breaks 31.5 Y–Si (3.07 to 3.14 Å) and 10.5 Y–Pd (3.11 to 3.14 Å) bonds per nm², for the two new faces together.", "The slab's two sides differ, so its energy and stress are their means, and any pair of numbers is in the order of the terminations.", "The slab is bare and stoichiometric. A learned potential (PET-OMat) chose its cut and starting positions, from which r²SCAN relaxed it, with its middle held. A reconstruction may have been missed, and no other thickness was tried."], "structure": {"cell": {"a": 8.179, "b": 8.123, "c": 14.066}, "sites": [["Y", "8f", 0.25, 0.25, 0.25], ["Y", "8g", 0.2446, 0, 0], ["Pd", "8i", 0, 0, 0.3331], ["Si", "8i", 0, 0, 0.1658], ["Si", "16m", 0, 0.2505, 0.0831]], "relaxed_in": "r²SCAN", "starting_structure": "a calculated one from the Alexandria database", "slab": {"atoms": 36, "thickness_A": 12.3, "surface_cell": {"a": 8.12, "b": 8.12, "gamma": 120.0}}}, "values": {"mean_surface_energy_J_per_m2": 1.83, "work_function_eV": [3.64, 5.1], "mean_tensile_surface_stress_averaged_over_directions_N_per_m": 0.5, "outer_atoms_move_out_from_slab_middle_A": [{"Y": -0.12}, {"Si": -0.02, "Pd": -0.1}]}, "ground_state": {"method": "r²SCAN", "program": "dft", "energy_above_hull_meV_per_atom": 0, "magnetic_order": "none"}, "notes_on_the_results": {"notes": ["Another cut of this face gives 1.76 J/m², as the mean of its two sides.", "Another cut of this face gives 1.82 J/m²."]}, "run_times": {"this_property": ["The learned potential PET-OMat, first guess at the structure, which DFT may not use (12 atoms): 12 s on 4 vCPUs (AMD EPYC).", "The learned potential PET-OMat, screening and relaxations of candidate slabs, 3 runs (at most 112 atoms): from 42 s (1 face) to 3.4 min (13 faces) on 16 vCPUs, summing to 4.8 min.", "r²SCAN relaxation in a fixed cell, 6 runs (cell with vacuum): from 36 s (48 atoms, 25 k-points, 5 steps) to 2.0 min (36 atoms, 25 k-points, 7 steps) on 16 vCPUs (Intel Xeon), summing to 6.7 min.", "r²SCAN single point, 10 runs: from 26 s (12 atoms, 784 k-points) to 86 s (36 atoms, 49 k-points, cell with vacuum) on 16 vCPUs (Intel Xeon), summing to 9.6 min.", "Together these used 5.6 vCPU-hours.", "These runs were for 6 cuts of its faces together."]}}